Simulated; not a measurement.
{"formula": "Ag3SF", "space_group": "R3", "property": "band gap under pressure", "method": {"name": "r²SCAN, from cells of slightly less and more volume with the shape and atoms relaxed, at 0 K", "program": "dft", "known_error": "In our tests of r²SCAN on nine mostly stiff crystals without moments, the gap's dE/d ln V was on average 1.0 eV from the measured one and its dE/dP 7 meV per GPa, though a soft crystal's error per GPa can be many times that."}, "notes": ["The remaining notes are on the crystal's structure and ground state.", "r²SCAN puts Cu's and Ag's filled d levels too high, so such a compound's gap is typically 0.6 to 1.1 eV too narrow, and can close."], "caution": "The crystal's structure or ground state is in some doubt; see the notes after the results.", "structure": {"cell": {"a": 6.124, "c": 8.911}, "sites": [["Ag", "9b", 0.0073, 0.2827, 0], ["S", "3a", 0, 0, 0.2002], ["F", "3a", 0, 0, 0.6123]], "relaxed_in": "r²SCAN", "starting_structure": "a calculated one, made by putting other elements into a structure from the Materials Project or the Crystallography Open Database and relaxing it with the learned potential PET-OMat"}, "values": {"gap_slope_with_pressure_meV_per_GPa": 29.6, "gap_slope_with_log_volume_eV": -1.45, "least_direct_gap_slope_with_log_volume_eV": -1.74, "hydrostatic_bulk_modulus_GPa": 49.0}, "ground_state": {"method": "r²SCAN", "program": "dft", "energy_above_hull_meV_per_atom": 27, "band_gap_eV": 0.73, "magnetic_order": "none"}, "notes_on_the_results": {"notes": ["With 2% less and more volume (steps of 0.02 in ln V), and the shape and atoms relaxed, the pressure changes by +1.03 and −0.94 GPa, which is a bulk modulus of 49.0 GPa. Each 1% of volume changes a by 0.29% and c by 0.42%.", "The r²SCAN gap changes by +30 meV when squeezed and by −29 meV when stretched, so dE/d ln V is −1.45 eV and dE/dP is 29.6 meV per GPa.", "The least direct gap changes by +37 meV when squeezed and by −33 meV when stretched, so its dE/d ln V is −1.74 eV and its dE/dP is 35.5 meV per GPa.", "The remaining notes are on the crystal's structure and ground state.", "The crystal's relaxation moved far from the starting structure.", "Another structure of this formula, one from Alexandria in space group P2_1/c, lies 20 meV per atom below the crystal."]}, "run_times": {"this_property": ["r²SCAN relaxation in a fixed cell, 7 runs (5 atoms, 432 k-points): from 12 s (1 step) to 27 s (5 steps) on 4 vCPUs (AMD EPYC), summing to 2.4 min.", "r²SCAN single point with band energies, 3 runs (5 atoms, 250 k-points, bands at 56 k-points): 9 s each on 4 vCPUs (AMD EPYC), summing to 27 s.", "Together these used 11 vCPU-minutes."]}}